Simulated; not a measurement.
{"material": "amorphous La₅₈Ba₄₂ oxide", "nominal_atomic_percent": {"Ba": 18.34, "La": 25.33, "O": 56.33}, "how_its_cells_were_made": "The learned potential PET-MAD-S 1.6 cooled 6 melts of about 103 atoms (starting temperature 3900 to 4500 K) at 86 to 270 K/ps, with its pressure corrected to DFT's, to 45% of their starting temperature, and then to 300 K in a few ps. VASP, in r²SCAN+rVV10 without spin, then relaxed each glass's atoms and volume at 0 K. Springs kept the hot anions from pairing. So fast a quench leaves more disorder than a real glass has, and the composition may really crystallise or unmix.", "cell": "Number 4 of 6. One cell's values scatter about the glass's.", "atoms_in_the_cell": {"Ba": 19, "La": 26, "O": 58}, "structure": {"method": "A learned potential's quench, last relaxed in r²SCAN+rVV10 by our DFT code.", "cubic_cell_side_angstrom": 12.649, "positions_angstrom": {"Ba": [[0.82, 2.2, 12.64], [4.62, 8.17, 10.43], [7.63, 9.39, 12.11], [3.94, 6.76, 7.33], [6.91, 9.88, 6.95], [7.92, 2.09, 0.03], [3.69, 9.83, 4.45], [7.32, 12.22, 9.98], [6.69, 11.9, 2.01], [9.4, 11.94, 4.38], [1.98, 5.37, 10.46], [10.03, 8.24, 9.74], [7.09, 5.88, 0.85], [4.8, 4.65, 3.75], [10.67, 4.77, 3.52], [2.04, 1.37, 3.13], [7.52, 7.96, 3.67], [4.0, 11.89, 8.9], [0.67, 8.25, 11.67]], "La": [[1.27, 5.45, 1.72], [10.78, 5.49, 12.39], [10.66, 11.35, 8.19], [1.69, 2.19, 9.22], [10.69, 2.01, 10.15], [11.58, 5.08, 8.43], [1.79, 12.3, 6.42], [7.8, 2.42, 3.71], [1.07, 7.03, 4.81], [4.57, 3.04, 0.23], [10.19, 7.71, 6.12], [10.72, 8.47, 1.96], [5.1, 1.17, 5.97], [10.29, 11.88, 0.81], [0.48, 11.71, 10.76], [11.58, 1.85, 6.52], [1.12, 10.52, 1.79], [12.36, 10.27, 4.9], [5.09, 3.52, 9.2], [0.79, 8.84, 8.12], [3.83, 11.73, 12.49], [8.21, 2.19, 7.28], [7.86, 5.28, 10.15], [7.34, 5.62, 6.68], [3.95, 8.13, 1.32], [2.13, 3.63, 6.02]], "O": [[5.76, 5.99, 9.04], [6.04, 1.28, 8.2], [5.77, 7.84, 12.53], [5.41, 6.89, 2.65], [0.38, 3.48, 7.51], [10.23, 3.22, 8.09], [12.16, 4.11, 1.08], [4.18, 11.63, 6.22], [12.34, 0.65, 8.91], [6.25, 3.91, 11.36], [8.94, 0.87, 2.21], [1.66, 9.08, 5.97], [2.46, 9.85, 12.49], [0.46, 4.98, 3.94], [12.61, 3.38, 10.41], [11.51, 8.05, 4.16], [8.56, 10.24, 8.89], [8.69, 9.61, 5.37], [6.57, 3.48, 1.91], [11.96, 10.0, 9.75], [8.81, 6.97, 11.52], [11.47, 12.15, 6.08], [9.23, 6.4, 8.06], [11.9, 10.11, 0.27], [3.21, 4.32, 8.12], [1.66, 11.02, 8.4], [6.21, 7.61, 6.11], [2.62, 6.55, 0.02], [2.39, 7.62, 9.31], [1.78, 12.53, 0.95], [9.4, 3.78, 11.32], [3.0, 5.74, 5.28], [1.96, 8.36, 2.87], [5.36, 0.88, 0.37], [11.86, 6.39, 10.38], [1.69, 11.45, 4.09], [2.71, 3.51, 1.56], [12.32, 6.74, 6.9], [12.22, 7.0, 0.89], [11.53, 0.52, 11.86], [8.35, 12.1, 12.25], [8.83, 6.1, 4.98], [9.49, 6.37, 1.81], [7.35, 3.89, 8.39], [3.74, 2.42, 4.66], [2.96, 1.38, 7.43], [0.86, 1.65, 5.34], [5.31, 10.67, 10.78], [6.91, 0.44, 4.53], [11.42, 10.88, 2.89], [9.3, 0.61, 8.66], [2.42, 0.27, 10.65], [6.64, 3.45, 5.54], [11.4, 9.49, 6.98], [4.54, 10.47, 1.91], [8.73, 9.87, 1.72], [9.62, 2.24, 5.19], [3.31, 3.15, 10.88]]}}, "density": {"method": "The volume that VASP's r²SCAN+rVV10 gave after the learned potential's quench.", "known_error": "It was 4% from the measured density (root mean square) in 45 oxide glasses and dense films.", "g_per_cm3": 5.87}, "thermal_conductivity": {"method": "Calculated by the harmonic theory of Allen and Feldman, in r²SCAN+rVV10 without spin, by our plane-wave PAW DFT code. That relaxed the cell's atoms again at its volume, to 0.003 eV/Å, and found its force constants by perturbation theory, at 500 eV and Γ. They were interpolated to 4×4×4 wavevectors, with the long-ranged forces of the Born charges. A mode's diffusivity sums its couplings to the others by the heat flux, and we gave that sum's delta function a Gaussian's standard deviation of 0.66 meV, which is four spacings of the lower half of the modes. The modes have Bose–Einstein statistics, and the structure is frozen at every temperature. Anharmonicity, the long free paths of sound waves, any electrons' heat and a film's interfaces are left out.", "known_error": "It usually reads low, and it failed its check on films. For about 55 bulk oxide glasses at room temperature, it gave a median 0.8 of the measured value, and 0.65 to 1.1 for eight in ten. About a quarter of those were measured as diffusivities, which we multiplied by our own heat capacities. For 19 oxide and nitride films the median was 0.8 too, but that range was 0.5 to 1.6, and it predicted the changes between one laboratory's films no better than assuming none. In–Zn and In–Ga–Zn oxides read 0.45 to 0.75, and no oxide of Hf or Zr could be checked. Other temperatures are nearly unchecked, and the cold values can be much lower still, as Si₃N₄'s was at 100 K.", "at_300_k_w_per_m_k": 0.627, "along_x_y_and_z_at_300_k_w_per_m_k": [0.623, 0.604, 0.653], "by_temperature_w_per_m_k": {"100 K": 0.407, "150 K": 0.51, "200 K": 0.569, "250 K": 0.605, "300 K": 0.627, "400 K": 0.651, "500 K": 0.664, "600 K": 0.671}}, "dielectric_response": {"method": "Perturbation theory in r²SCAN+rVV10 by our DFT code, on a shifted 2×2×2 mesh, with the ions' part from the harmonic modes at Γ. One soft mode can dominate that part in a cell.", "known_error": "These weren't themselves checked against measurements. In 356 oxide cells both constants were a median 2% above those of a method in VASP, whose static constant erred by about 25% against measured oxides. That one was 1.6 to 1.8 times too high for five of nine films with much La or Zr, and only 0.4 to 0.6 of the four highest measured constants, those of Nb₂O₅, SrTa₂O₆, LaLuO₃ and a bismuth borate.", "electronic_dielectric_constant": 4.07, "static_dielectric_constant": 23.6, "mean_born_charges_e": {"Ba": 2.66, "La": 3.92, "O": -2.63}}, "notes_on_the_results": {"remarks": ["1 of the 6 melts showed Bragg peaks at first, and ended amorphous only when cooled again, faster."]}, "run_times": ["r²SCAN+rVV10 relaxation, perturbation theory with a field and Allen–Feldman sums in our DFT code (103 atoms): 2,140 s on 16 vCPUs (AMD EPYC)."]}